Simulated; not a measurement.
{"formula": "Tb2Ru3Ge5", "space_group": "Ibam", "property": "optical response and colour of a metal", "method": {"name": "r²SCAN", "program": "our DFT code", "known_error": "In our tests on 21 metals, its reflectance near 633 nm missed the measured one by 4 percentage points in the median, but by 19 to 28 in copper, TiN and AuAl₂, and in an earlier test by 38 in VN."}, "notes": ["The spectrum is that of independent particles, without local fields or spin–orbit coupling. The free electrons' damping isn't calculated, but taken as 0.1 eV. The transitions between bands are smeared by 0.1 eV, and their lifetimes, which would smooth peaks and dips, are left out.", "A reflectance is a flat surface's at normal incidence, and the colour is that of its mirror reflection in daylight. They and ε are means over polarisations. The film is free-standing and has that mean ε, and the sunlight is AM1.5G. The sphere is far smaller than the wavelength, and a value for a range is a mean over photon energy.", "The 4f electrons of Tb are held in the core, so every transition from or to them is missing.", "The lowest plasmon is taken as the first energy at which ε₁ rises through zero with an ε₂ under 2, or under 5 if that zero is sharp. The strongest peak of energy loss can lie far higher. Over 8 eV ε₁ often grazes zero, so the plasmon can be many eV wide, and another zero could have counted. Its energy hasn't been tested against measurement.", "The remaining notes are on the crystal's structure and ground state.", "Tb is calculated as trivalent, with its 4f electrons held in the core, so their moment and levels are left out. Its PAW file is pslibrary's, regenerated with an added f projector that was set by agreement with VASP."], "caution": "The crystal's structure or ground state is in some doubt; see the notes after the results.", "structure": {"cell": {"a": 9.82, "b": 12.411, "c": 5.756}, "sites": [["Tb", "8j", 0.2312, 0.3614, 0], ["Ru", "4a", 0, 0, 0.25], ["Ru", "8j", 0.0922, 0.647, 0], ["Ge", "4b", 0.5, 0, 0.25], ["Ge", "8g", 0, 0.208, 0.25], ["Ge", "8j", 0.1739, 0.0891, 0]], "relaxed_in": "r²SCAN", "starting_structure": "a calculated one from the Open Quantum Materials Database"}, "values": {"unscreened_plasma_energy_of_free_electrons_eV": 1.56, "least_unscreened_plasma_energy_over_polarisations_eV": 0.87, "polarisation_of_plasmon_and_onset": "along c", "lowest_plasmon_eV": 18.42, "interband_onset_eV": null, "reflectance_percent": {"450 nm": 44, "550 nm": 45, "633 nm": 44, "650 nm": 44}, "permittivity_at_633_nm": {"ε1": 10, "ε2": 16}, "interband_ε2": {"0.5 eV": 29, "0.75 eV": 33, "1 eV": 26, "1.25 eV": 19, "1.5 eV": 19, "2 eV": 15, "3 eV": 15, "5 eV": 12}, "colour_CIELAB": {"L*": 73, "a*": -2, "b*": 1, "C*": 2}, "sunlight_absorbed_by_an_opaque_piece_percent": 52, "daylight_through_a_10_nm_film_percent": 26, "width_of_hyperbolic_range_eV": 0.0, "absorption_of_a_small_sphere_in_water_um2_per_um3": {"400 to 700 nm": 11, "700 to 1350 nm": 5.0}, "mean_interband_ε2_from_800_to_2500_nm": 26}, "ground_state": {"method": "r²SCAN", "program": "our DFT code", "energy_above_hull_meV_per_atom": 0, "magnetic_order_without_4f_moments": "none"}, "notes_on_the_results": {"notes": ["The free electrons' plasma energy is 1.56 eV (1.6 along a, 0.9 along b and 2.0 along c). The plasmon is given for light polarised along c, where the crystal conducts best. That polarisation's ε₁ first rises through zero at 0.41 eV, but with an ε₂ of 41 that is too damped to count as a plasmon. The lowest zero that is sharp, or has little loss, is the plasmon at 18.42 eV.", "For light polarised along c, the ε₂ of the transitions between bands is already over 1 at 0.3 eV, the lowest energy that is looked at, so no onset is given. A clear window, in which it stays under 1 just above the plasmon, is looked for only where the plasmon lies under 5 eV.", "At 633 nm, depending on the polarisation, it reflects 41% along a, 50% along b and 40% along c, a contrast of 10 points.", "The absorption of a small sphere of it in water has no strong, clear peak between 0.5 and 5 eV, but rises to 41 μm² per μm³ by 5 eV. The sphere's plasmon needs ε₁ near −3.5 and a small ε₂.", "From 4.66 eV to 5.90 eV, ε₁ is negative for one polarisation and positive for another, and that is the widest of several such stretches. But to count as hyperbolic it has to be larger in size than ε₂ in both, and no such range is 0.05 eV wide. Within that stretch it comes nearest at 5.07 eV, where ε is 1.3 + 11i along a, −1.4 + 11i along b and 0.13 + 12i along c.", "The remaining notes are on the crystal's structure and ground state.", "Learned potentials relaxed some other structures of this formula and put them higher, and DFT didn't calculate them, so one may still be lower."]}, "run_times": {"this_property": ["Our DFT code, r²SCAN single point with independent-particle optics (20 atoms, 192 k-points, 96-point k-mesh for the optics, 294 bands, k·p interpolation between the k-points): 83 s on 16 vCPUs (AMD EPYC)."]}}